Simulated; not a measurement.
{"formula": "NaRhZrO4", "space_group": "Imma", "property": "point defect", "of": {"defect": "Na vacancy"}, "method": {"name": "DD-RSH-CAM supercell at one k-point, with the atoms held where r²SCAN left them after a search in PBEsol, and corrected for its size", "program": "VASP 6.6.1, with our DFT code for the band gap and the permittivities, and pydefect 0.10.1 for the correction"}, "notes": ["Charges from +1 to −1 were calculated, in a supercell of 84 atoms whose images lie 10.7 Å apart. There, at one mean-value k-point, away from Γ, VASP relaxed six defect structures with PBEsol, and then, with r²SCAN, the best at each charge that the defect held. A relaxation stops, often at its first step in the second functional, once it is predicted to gain under 4 meV more in the first or 8 meV in the second, and that gain is counted. One that runs out of steps may have up to 50 meV left. The size correction (after Kumagai and Oba) uses a static permittivity of 17 to 20 by axis.", "The remaining notes are on the crystal's structure and ground state.", "In our tests on compounds of Rh, Ir, Pd, Pt or Au with oxygen or a halogen, the gap in r²SCAN was typically 30 to 50% narrower than HSE06's, which may itself be too wide."], "caution": "Some of these results are doubtful; see the notes after them.", "values": {"host_band_gap_eV": 4.73, "stable_charges": [0, -1], "further_charges_may_be_stable": true, "transition_levels": [{"charges": "0/-1", "above_valence_band_eV": 0.99, "below_conduction_band_eV": 3.74}]}, "structure": {"cell": {"a": 6.469, "b": 6.528, "c": 8.451}, "sites": [["Na", "4e", 0, 0.25, 0.6178], ["Rh", "4c", 0.25, 0.25, 0.25], ["Zr", "4a", 0, 0, 0], ["O", "8h", 0, 0.0485, 0.2469], ["O", "8i", 0.2067, 0.25, 0.0043]], "relaxed_in": "r²SCAN", "starting_structure": "a calculated one from the Alexandria database"}, "ground_state": {"method": "r²SCAN", "program": "our DFT code", "energy_above_hull_meV_per_atom": 107, "magnetic_order": "none"}, "notes_on_the_results": {"notes": ["VASP then ran DD-RSH-CAM on two of the defect's structures and on the perfect cell, with the atoms held. Those are the states that were stable in r²SCAN or might become so, and the hybrid hasn't tested any other charge. The valence-band top is the perfect cell's highest level, moved by r²SCAN's step from its k-point to the true top, and the gap of 4.7 eV is DD-RSH-CAM's by our DFT code. DD-RSH-CAM's share of exact exchange falls from 100% at short range to 21% at long range, which is the inverse of the crystal's electronic permittivity, and is half way between at 0.4 Å. Where a band edge is made of d levels whose shell isn't full, DD-RSH-CAM's gap can be far too wide: by 1 to 3 eV in the monoxides from MnO to NiO (Liu et al., 2020, J. Phys.: Condens. Matter 32, 015502). In our tests it is 0.7 eV too wide in TiO₂, whose shell is empty, and in LiCoO₂, whose cobalt has no moment, it is 6.5 eV where HSE06 gives 4.2.", "As the Fermi level rises through the gap, the defect's charge goes from 0 to −1. (0/−1) lies 0.99 eV above the valence-band top and 3.74 eV below the conduction-band bottom. No positive state was found to be stable in the gap (but no starting structure put a second hole into the first one's distortion).", "Counting from the valence-band top, the study from r²SCAN's energies, in HSE06's gap of 3.1 eV, has (0/−1) at 0.47 eV. That puts (0/−1) 2.61 eV below HSE06's conduction-band bottom. That study's energy at a charge of 0 isn't plain r²SCAN's, whose self-interaction tends to spread a carrier. The trapped hole's energy is taken from its orbital, as calculated in the same structure without that carrier.", "At a charge of −1, its 4 nearest O (at first 2.16 to 2.26 Å away) move by under 0.05 Å on average. At a charge of 0, with one unpaired electron and 79% of the atoms' spin on one Rh and one O, its 4 nearest O (at first 2.16 to 2.26 Å away) move by up to 0.1 Å outwards and 0.1 Å inwards.", "At a charge of 0, DD-RSH-CAM leaves a force of 1.0 eV/Å, net of any in the perfect cell, on an atom, so that state might gain up to some tenths of an eV by relaxing. With self-interaction taken out, the study in r²SCAN traps a hole 0.47 eV from the valence-band top, at a charge of 0. Methods can differ by half an eV or more on such a carrier, even on one structure.", "The study in r²SCAN has these doubts, which the hybrid hasn't tested. With the Fermi level at the conduction-band bottom, Rh on Na's site and a distant vacancy of Rh together cost 3.5 eV less, so there this vacancy may turn into such a pair."], "on_the_method": {"known_error": "This sort of defect wasn't checked systematically, but donors' levels deeper than 0.1 eV were 0.4 eV from measured ones on average, and anion vacancies' 0.2 eV."}}, "run_times": {"this_property": ["Our DFT code, r²SCAN DFPT permittivity and Born charges with their ground state (14 atoms, 96 k-points, further k-points of its own for the field's response): 16 s on 16 vCPUs (Intel Xeon).", "Our DFT code, RPA@r²SCAN dielectric matrix at one q-point with its ground state (14 atoms, 4 k-points, 744 empty bands, 150 eV screening cutoff): 21 s on 16 vCPUs (Intel Xeon).", "Our DFT code, DD-RSH-CAM single point (14 atoms, 4×4×4 k-mesh): 46 s on 16 vCPUs (Intel Xeon).", "Our DFT code, DD-RSH-CAM's screened stand-in single point with band energies (14 atoms, 4×4×4 k-mesh, bands at 4 k-points): 90 s on 16 vCPUs (Intel Xeon).", "Our DFT code, r²SCAN single point (14 atoms, 4×4×4 k-mesh): 6 s on 4 vCPUs (Intel Xeon).", "Our DFT code, HSE06 single point with band energies (14 atoms, 4×4×4 k-mesh, bands at 4 k-points): 80 s on 16 vCPUs (Intel Xeon).", "Our DFT code, r²SCAN single point with band energies (14 atoms, 5×5×5 k-mesh, bands at 4 k-points): 10 s on 4 vCPUs (Intel Xeon).", "Our DFT code, r²SCAN DFPT Γ-point phonons, permittivity and Born charges with their ground state (14 atoms, 96 k-points, further k-points of its own for the field's response): 65 s on 16 vCPUs (Intel Xeon).", "pydefect, finite-size charge corrections, 12 runs: 2 to 5 s each on 4 vCPUs (AMD EPYC), summing to 38 s.", "Its runs, timed or not, include those on the perfect crystal, and the semilocal search for the defect's structures."]}}